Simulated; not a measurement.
{"formula": "La6Fe2Zn", "space_group": "Immm", "property": "electric field gradients and quadrupole couplings", "method": {"name": "r²SCAN", "program": "dft", "known_error": "In our tests on 74 crystals, none a known magnet or with a U, 83 quadrupole couplings lay typically 10% from the measured ones, but small ones can be far off, and in four salts with nearly degenerate d orbitals Fe's Mössbauer splittings were mostly 1.6 to 3 times too large."}, "notes": ["The gradients are for atoms at rest. Vzz is the tensor's principal value of largest size. A coupling is the size of eQVzz/h, for the isotope's tabulated quadrupole moment Q (Stone, IAEA, INDC(NDS)-0833, 2021). A site's number counts its element's sites in the structure's order.", "The gradients are those of the magnetic state, whose order, uneven filling of the orbitals or slight distortion can give a site a gradient or an asymmetry that the structure's symmetry forbids. Where it makes a site's atoms differ, the largest is given. An NQR line leaves out the hyperfine field of that order, which would split it.", "The remaining notes are on the crystal's structure and ground state.", "r²SCAN puts the magnetic metals Cr, Fe and Co too low in energy beside many of their compounds, so one that has been made can seem unstable, most of all where that element is among its competing phases.", "r²SCAN can give a metal moments that are too large, or that the real one lacks, and can choose the wrong order."], "values": {"sites": {"La1": {"Vzz_1e21_V_per_m2": 9.0, "asymmetry": 0.4, "Vzz_axis": "along a", "isotope": "139La", "quadrupole_coupling_size_MHz": 44.8, "highest_NQR_line_MHz": 9.44}, "La2": {"Vzz_1e21_V_per_m2": 3.59, "asymmetry": 0.4, "Vzz_axis": "along b", "isotope": "139La", "quadrupole_coupling_size_MHz": 17.9, "highest_NQR_line_MHz": 3.76}, "La3": {"Vzz_1e21_V_per_m2": -9.97, "asymmetry": 0.44, "Vzz_axis": "towards a neighbouring Fe", "isotope": "139La", "quadrupole_coupling_size_MHz": 49.7, "highest_NQR_line_MHz": 10.4}, "Fe1": {"Vzz_1e21_V_per_m2": -2.25, "asymmetry": 0.12}, "Fe2": {"Vzz_1e21_V_per_m2": -0.97, "asymmetry": 0.34}, "Zn1": {"Vzz_1e21_V_per_m2": 0.64, "asymmetry": 0.77, "isotope": "67Zn", "quadrupole_coupling_size_MHz": 1.89, "highest_NQR_line_MHz": 0.519}, "Zn2": {"Vzz_1e21_V_per_m2": -2.71, "asymmetry": 0.79, "isotope": "67Zn", "quadrupole_coupling_size_MHz": 7.99, "highest_NQR_line_MHz": 2.19}}}, "structure": {"cell": {"a": 10.033, "b": 9.974, "c": 10.542}, "sites": [["La", "8l", 0, 0.3025, 0.2362], ["La", "8m", 0.1955, 0, 0.1829], ["La", "8n", 0.2769, 0.3191, 0], ["Fe", "4g", 0, 0.1229, 0], ["Fe", "4i", 0, 0, 0.3921], ["Zn", "2b", 0, 0.5, 0.5], ["Zn", "2d", 0.5, 0, 0.5]], "relaxed_in": "r²SCAN", "starting_structure": "a calculated one from the Alexandria database"}, "ground_state": {"method": "r²SCAN", "program": "dft", "energy_above_hull_meV_per_atom": 102, "magnetic_order": "ferrimagnetic"}, "notes_on_the_results": {"notes": ["At Fe1, Fe2, Zn1 and Zn2, a coarser mesh of k-points may change the gradient by up to a quarter, or by 0.04 × 10²¹ V/m² where it is small."]}, "run_times": {"this_property": ["r²SCAN single point with electric field gradients, 2 runs (18 atoms, spin-polarised): 79 s (384 k-points) and 1.8 min (192 k-points) on 16 vCPUs."]}}